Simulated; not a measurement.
{"formula": "Co5Al2SiB2", "space_group": "P4/mbm", "property": "orbital make-up of the electronic states", "method": {"name": "r²SCAN, with Löwdin's projections of the states", "program": "our DFT code", "known_error": "In our tests on 61 crystals, our DFT code and VASP agreed within 0.05 eV on a centre and 1 point on a share nine times in ten, but another choice of orbitals often changes a share by 10 to 60% of itself, and typically moves a centre by 0.1 eV, or by 0.3 for an early metal's d and 0.7 for a metal's p."}, "notes": ["Our DFT code projects the states on free atoms' orbitals, made orthogonal by Löwdin's method, and our own script averages over energy, so counts and shares are approximate.", "A shell's centre is the mean energy of the middle 80% of its filled states, over all its element's atoms, and its marks are the means around their 10% and 90% points. Its count includes its share of the bonds, so a formally empty shell has one too.", "Energies are from the Fermi level, and states are counted down to −12 eV, or −17 for Al 3p, Si 3p and B 2p. A shell may have gaps between its marks, so its centre is a mean and needn't be a level. Weight in a distant band can pull a mark far out, and the centre too.", "Densities of states are of both spins, and are converged to about 5%, except beside narrow peaks and in dips. Those at the Fermi level are averaged over about 0.1 eV, so beside a steep edge they take in its tail.", "The rest of the states lies in shells that aren't named, such as most elements' outer s, or in no orbital, as between the atoms. Most metals' empty p shells aren't projected on, so their neighbours' counts and shares take in part of that weight.", "The remaining notes are on the crystal's structure and ground state.", "r²SCAN puts the magnetic metals Cr, Fe and Co too low in energy beside many of their compounds, so one that has been made can seem unstable, most of all where that element is among its competing phases."], "caution": "The crystal's structure or ground state is in some doubt; see the notes after the results.", "structure": {"cell": {"a": 8.432, "c": 2.746}, "sites": [["Co", "2c", 0, 0.5, 0.5], ["Co", "8j", 0.0727, 0.2111, 0.5], ["Al", "4g", 0.1742, 0.6742, 0], ["Si", "2a", 0, 0, 0], ["B", "4g", 0.3754, 0.8754, 0]], "relaxed_in": "r²SCAN", "starting_structure": "a calculated one from the Alexandria database"}, "values": {"filled_shells": {"Co 3d": {"electrons_per_atom": 8.0, "centre_eV": -2.44, "lower_mark_eV": -5.1, "upper_mark_eV": -1.0}, "Al 3p": {"electrons_per_atom": 2.2, "centre_eV": -5.26, "lower_mark_eV": -10.4, "upper_mark_eV": -1.7}, "Si 3p": {"electrons_per_atom": 2.9, "centre_eV": -5.11, "lower_mark_eV": -8.9, "upper_mark_eV": -2.1}, "B 2p": {"electrons_per_atom": 2.7, "centre_eV": -5.22, "lower_mark_eV": -8.5, "upper_mark_eV": -2.1}}, "states_at_the_fermi_level_per_eV_per_atom": 0.31, "mean_states_per_eV_per_atom_in_ranges_from_the_fermi_level": {"−1.5 to 0 eV": 0.79, "−0.3 to 0 eV": 0.34, "0 to 0.3 eV": 0.32, "0 to 1.5 eV": 0.4}, "shares_at_the_fermi_level_percent": {"Co 3d": 71, "B 2p": 8, "Al 3p": 7, "Si 3p": 5, "the rest": 9}, "states_at_the_fermi_level_per_eV_per_atom_of_its_element": {"Co 3d": 0.44, "Al 3p": 0.11, "Si 3p": 0.15, "B 2p": 0.12}}, "ground_state": {"method": "r²SCAN", "program": "our DFT code", "energy_above_hull_meV_per_atom": 13, "magnetic_order": "ferromagnetic", "kind_of_order_is_decided_in_this_method": false}, "notes_on_the_results": {"notes": ["Within 1.5 eV of the Fermi level the density of states, per eV and atom and averaged over about 0.1 eV, is highest (1.78) at the lower end of that range. Within 1.5 eV of the Fermi level it is lowest (0.27) at +1.35 eV.", "The remaining notes are on the crystal's structure and ground state.", "The magnetic order is undecided, since the lowest states are too close to rank with confidence. DFT often gives a metal weak moments that the real one lacks, so this one's may not be real."]}, "run_times": {"this_property": ["Our DFT code, r²SCAN single point with density of states (20 atoms, 325 k-points, 1,536-point k-mesh for the density of states, spin-polarised): 72 s on 16 vCPUs (AMD EPYC)."]}}